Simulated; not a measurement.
{"formula": "UNTe", "space_group": "P4/nmm", "property": "optical response and colour of a metal", "method": {"name": "r²SCAN", "program": "dft", "known_error": "In our tests on 21 metals, its reflectance near 633 nm missed the measured one by 4 percentage points in the median, but by 19 to 28 in copper, TiN and AuAl₂, and in an earlier test by 38 in VN."}, "notes": ["The spectrum is that of independent particles, without local fields or spin–orbit coupling. The free electrons' damping isn't calculated, but taken as 0.1 eV. The transitions between bands are smeared by 0.1 eV, and their lifetimes, which would smooth peaks and dips, are left out.", "A reflectance is a flat surface's at normal incidence, and the colour is that of its mirror reflection in daylight. They and ε are means over polarisations. The film is free-standing and has that mean ε, and the sunlight is AM1.5G. The sphere is far smaller than the wavelength, and a value for a range is a mean over photon energy.", "The lowest plasmon is taken as the first energy at which ε₁ rises through zero with an ε₂ under 2, or under 5 if that zero is sharp. The strongest peak of energy loss can lie far higher.", "The remaining notes are on the crystal's structure and ground state.", "A partly filled 5f shell has several states in r²SCAN, and a calculation can end in one that is up to 0.1 eV per atom above the lowest, with another gap and another ranking of the magnetic orders. In our tests, r²SCAN's volumes for metals with moments on uranium ran from 4% too small to 7% too large. In our tests against measurement, r²SCAN bound U₂N₃ too strongly, by 0.12 to 0.15 eV per atom, though it had UN's formation energy right.", "DFT can miss strong correlation in the 5f bands of uranium, so the real states at the Fermi level may be quite different.", "r²SCAN can give a metal moments that are too large, or that the real one lacks, and can choose the wrong order."], "caution": "The crystal's structure or ground state is in some doubt; see the notes after the results.", "structure": {"origin_choice": 2, "cell": {"a": 3.867, "c": 8.783}, "sites": [["U", "2c", 0.25, 0.25, 0.1329], ["N", "2a", 0.75, 0.25, 0], ["Te", "2c", 0.25, 0.25, 0.6691]], "relaxed_in": "r²SCAN", "starting_structure": "a measured one from the Crystallography Open Database"}, "values": {"unscreened_plasma_energy_of_free_electrons_eV": 1.51, "polarisation_of_plasmon_and_onset": "across c", "lowest_plasmon_eV": 7.62, "interband_onset_eV": null, "reflectance_percent": {"450 nm": 41, "550 nm": 44, "633 nm": 46, "650 nm": 46}, "permittivity_at_633_nm": {"ε1": 8.1, "ε2": 16}, "interband_ε2": {"0.5 eV": 15, "0.75 eV": 12, "1 eV": 13, "1.25 eV": 13, "1.5 eV": 12, "2 eV": 16, "3 eV": 10, "5 eV": 4.7}, "colour_CIELAB": {"L*": 72, "a*": -1, "b*": 4, "C*": 4}, "sunlight_absorbed_by_an_opaque_piece_percent": 57, "daylight_through_a_10_nm_film_percent": 29, "width_of_hyperbolic_range_eV": null, "absorption_of_a_small_sphere_in_water_um2_per_um3": {"400 to 700 nm": 15, "700 to 1350 nm": 4.2}, "mean_interband_ε2_from_800_to_2500_nm": 13}, "ground_state": {"method": "r²SCAN", "program": "dft", "energy_above_hull_meV_per_atom": 0, "magnetic_order": "ferromagnetic", "kind_of_order_is_decided_in_this_method": false}, "notes_on_the_results": {"notes": ["The free electrons' plasma energy is 1.51 eV (1.7 across c and 0.9 along c). The plasmon is given for light polarised across c, where the crystal conducts best. That polarisation's ε₁ first rises through zero at 0.39 eV, but with an ε₂ of 25 that is too damped to count as a plasmon. The lowest zero that is sharp, or has little loss, is the plasmon at 7.62 eV. By axis, the lowest plasmons are: 7.62 eV (a zero at 0.39 eV is too damped) across c and none under 8 eV (a zero at 0.33 eV is too damped) along c.", "Up to 8 eV, the mean ε₂ of the transitions between bands has local peaks of 17 at 1.9 eV and 9.9 at 6.6 eV. For light polarised across c, the ε₂ of the transitions between bands is already over 1 at 0.3 eV, the lowest energy that is looked at, so no onset is given. A clear window, in which it stays under 1 just above the plasmon, is looked for only where the plasmon lies under 5 eV.", "At 633 nm, depending on the polarisation, the reflectance runs from 45 to 47%, a contrast of 3 points by the unrounded values.", "Between 0.5 and 5 eV, a small sphere of it in water absorbs with its most prominent peak at 4.16 eV, where its cross-section for each volume is 47 μm² per μm³ and ε is 0.37 + 4.1i for the polarisation that absorbs most. The sphere's plasmon needs ε₁ near −3.5 and a small ε₂.", "From 6.64 eV to 7.63 eV, ε₁ is negative for one polarisation and positive for another, and that is the widest of several such stretches. But to count as hyperbolic it has to be larger in size than ε₂ in both, and no such range is 0.05 eV wide. Within that stretch it comes nearest at 7.20 eV, where ε is −2.2 + 5.4i across c and 4.6 + 6.8i along c.", "These are the figures of the magnetic order that is given, and can change much with that order. The plasma energy and colour can be far off if the moments are false. Correlation, which makes the electrons of a narrow f band heavier, is left out, so the real plasma energies are probably lower. Local fields would change ε most for light polarised perpendicular to its layers. Its magnetic order, with its orbitals, has less symmetry than the structure, and so adds to any difference between polarisations. Domains, or warmth, would average that part out. r²SCAN misplaces the f levels of uranium, so the transitions from or to them are unreliable.", "The order of its spins splits polarisations that the structure makes alike, so its contrast between polarisations and any hyperbolic range may owe something to that order, and aren't given as values.", "The remaining notes are on the crystal's structure and ground state.", "Its volume ends 14% larger and its cell's c ends 17% longer than in the measured structure from which it began, which is beyond the usual error.", "The ground state's moments on uranium are the spins alone, without the orbital moments that spin–orbit coupling brings. The real moments on uranium, and their order, may be quite different, and in many such metals they vanish.", "The magnetic order is undecided, since the lowest states are too close to rank with confidence.", "A distortion to a lower symmetry strains the crystal by up to 0.5%, which is averaged out in the structure that is given.", "Spin–orbit coupling takes the ground state's density of states at the Fermi level from 0.55 to 0.68 per eV per atom."]}, "run_times": {"this_property": ["r²SCAN single point with independent-particle optics (6 atoms, 648 k-points, 62 empty bands, spin-polarised): 54 min on 4 vCPUs (AMD EPYC)."]}}